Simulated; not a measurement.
{"formula": "Li2HgS2", "space_group": "C2/m", "property": "band gap", "method": {"name": "HSE06, without phonons or spin–orbit coupling, but for the values that name the coupling", "program": "dft", "known_error": "In our tests on 150 semiconductors to which it gave 1 to 4 eV, HSE06 missed the measured gap by 0.3 eV on average, and was up to about 1 eV too narrow in ionic ones."}, "notes": ["The change that spin–orbit coupling makes to the gap is from HSE06 made self-consistent with it.", "Coordinates of k are in the reciprocal axes of the conventional cell."], "caution": "The crystal's structure or ground state is in some doubt; see the notes after the results.", "values": {"band_gap_eV": 3.43, "gap_type": "indirect", "valence_top_at": "zone-boundary point k = (1, 0, −0.5)", "conduction_bottom_at": "Γ", "least_direct_gap_eV": 3.71, "least_direct_gap_at": "Γ", "band_gap_with_spin_orbit_eV": 3.43, "least_direct_gap_with_spin_orbit_eV": 3.73}, "structure": {"cell": {"a": 13.835, "b": 4.331, "c": 9.503, "beta": 127.26}, "sites": [["Li", "4i", 0.0477, 0, 0.1895], ["Li", "4i", 0.3364, 0, 0.0436], ["Hg", "4i", 0.3244, 0, 0.3909], ["S", "4i", 0.1768, 0, 0.0836], ["S", "4i", 0.451, 0, 0.6959]], "relaxed_in": "r²SCAN", "starting_structure": "a calculated one from the Alexandria database"}, "ground_state": {"method": "r²SCAN", "program": "dft", "energy_above_hull_meV_per_atom": 41, "band_gap_eV": 2.75, "band_gap_with_spin_orbit_eV": 2.75, "magnetic_order": "none"}, "notes_on_the_results": {"notes": ["The remaining notes are on the crystal's structure and ground state.", "Learned potentials relaxed some other structures of this formula and put them higher, and DFT didn't calculate them, so one may still be lower."]}, "run_times": {"this_property": ["HSE06 single point with band energies, 2 runs (10 atoms): 11 s (54 k-points, bands at 8 k-points) and 26 s (24 k-points, bands at 2 k-points) on 16 vCPUs.", "HSE06+SOC single point with band energies (10 atoms, 24 k-points, bands at 2 k-points): 39 s on 16 vCPUs (AMD EPYC).", "Together these used 20 vCPU-minutes."]}}